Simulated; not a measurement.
{"defect": "interstitial H", "place": "3.3 Å inside the electrode from interface 1", "stack": "amorphous Ta₂O₅ between TiN(001) electrodes with 5.2 more O per nm²", "series": ["Interstitial H, in a stack of amorphous Ta₂O₅ between TiN(001) electrodes with 5.2 more O per nm², by its depth", "Interstitial H inside the electrode, for amorphous Ta₂O₅ between electrodes, by the electrode"], "model": "The clean cell has 282 atoms and an area of 116 Å², with sides of 10.8 and 10.8 Å. It repeats the electrode and the oxide with no vacuum, so it's a shorted capacitor with two interfaces, whose outer planes of metal are 21.3 Å apart. The electrode is 5 atomic planes of rock-salt TiN(001). It has r²SCAN's lattice. The oxide has 6 O atoms beyond its formula for each interface. So thin a glass lies partly in layers along the electrodes. The learned potential PET-MAD melted the oxide and cooled it over 19 ps to its bulk's density, with springs that kept the electrode whole and the layers from mixing. r²SCAN took the lowest of 3 such stacks, tried 28 local disturbances on it (none of the last round lowered it by over 0.06 eV), and relaxed its atoms and period. It is one model, and a real interface has many structures. A barrier comes from a straight line through the oxide's inner potentials, extended towards the metal, though in a glass they can bend. ", "method": "Plane-wave PAW DFT, with waves that fade out about a cutoff of 510 eV and end at 561, a shifted 2×2×1 k-mesh and 0.2 eV of Gaussian smearing, extrapolated to none. The meta-GGA r²SCAN relaxed all the atoms. The screened hybrid HSE06, the meta-GGA LAK and the GGA PBEsol are single points on its structures. Each functional's last run had a search for lower electronic states, and a free spin unless a note says otherwise. A hybrid gives the oxide the widest gap of these, and is the least suited to the metal. The learned potential PET-MAD tried it in 14 voids of this region, and relaxed 26 more starts around the best. r²SCAN relaxed 5 of the resulting forms. Before r²SCAN's lowest form was chosen, another learned potential relaxed 64 distortions of the best so far, and r²SCAN relaxed 3 of the new forms that it gave. The lattice is the clean stack's. Every formation energy includes r²SCAN's step to a 4×4×1 mesh, which is +0.01 eV. The oxide's band edges are its bulk's in the same functional, lined up by the potential at its inner atoms. A glass's lie in the tails of its bands. The cell is neutral, so any charge on the defect comes from the electrodes, whose Fermi level sets it. Every value is for this cell's 8.6 × 10¹³ defects per cm², with no correction to a lone defect. Inside the oxide that density favours smaller charges, lowers a positive defect's levels and raises a negative one's. No value has vibrations or temperature.", "known_errors": "Against 10 measured barriers for electrons, in stacks with stoichiometric interfaces, HSE06 was 1.34 eV off on average (42% of their size), mostly too low. That failed our check, as it did no better between like cases than predicting no change. Against 8 measured barriers for electrons, in stacks with oxidised interfaces, HSE06 was 0.80 eV off on average (25% of their size), mostly too low. That failed our check, as it did no better between like cases than predicting no change. A defect's shift of the barrier had the measured sign in 9 of 9 cases in HSE06, as a median over sites, though 7 of those medians were under 0.1 eV. No formation energy or size of a shift was checked. Where this model's barriers differ from a real gate's, a defect inside the oxide can take another charge there, and its energy differs by about its charge times that. In r²SCAN, doubling the cell's area (at one k-point) lowered the formation energies of charged defects inside the oxide by 0.07 to 0.21 eV in HfO₂ (four cases, averaging 3.5% of their mean size) and by 0.4 to 0.5 eV in SiO₂ (three, 23%). It moved two in amorphous Al₂O₃ by −0.1 and +0.7 eV, the second of which had rebuilt the small cell's glass, and two at an interface by up to 0.06 eV. A harder search, from other random starts, agreed within 0.02 eV in 22 of 23 sampled cases, and lowered one O vacancy in a glass by 1.4 eV (23%). Both used only PET-MAD. Further starts from another learned potential lowered 5 of 50 cases by over 0.1 eV, by a median of 0.4 eV (19%) and up to 4.8, and the method says whether this case had those. No search annealed, so a lower form can still be missed, above all in a glass.", "conventions": "A formation energy exchanges atoms with H₂ molecules. Edges and peaks count from the Fermi level, and the near atoms' places from the defect, with z rising through the oxide from interface 1 to 2. The barrier runs from the Fermi level to the oxide's conduction edge. The bands' shift fades towards a far electrode because the two are shorted. The barrier's shift follows that of the bands back to the nearer interface, and a positive one raises the electrode's effective work function.", "formation_energy_eV": {"HSE06": 2.34, "LAK": 2.38, "r²SCAN": 2.32, "PBEsol": 2.08}, "electron_barrier_of_the_clean_interface_eV": {"HSE06": 1.35, "LAK": 1.17, "r²SCAN": 1.09, "PBEsol": 0.96}, "shift_of_that_barrier_eV": {"HSE06": 0.01, "LAK": 0.01, "r²SCAN": 0.01, "PBEsol": 0.0}, "agreement_of_the_functionals": {"formation_energy": "the same sign in all, with a spread of 0.30 eV, or 13% of its mean size", "shift_of_the_barrier": "within 0.02 eV of zero in all, with a spread of 0.01 eV"}, "relaxed_structure": {"r²SCAN": {"bonds_angstrom": {"H283": {"Ti57": 1.78, "Ti87": 1.8, "Ti81": 1.8, "Ti58": 1.82}}, "largest_move_of_a_host_atom_angstrom": {"within 5 Å": 0.15, "beyond": 0.02}, "near_atoms_angstrom": {"H283": [0.0, 0.0, 0.0], "Ti57": [1.21, -0.8, -1.03], "Ti87": [-0.82, -1.21, 1.04], "Ti81": [0.83, 1.2, 1.05], "Ti58": [-1.26, 0.82, -1.02], "N53": [0.86, 1.33, -1.14], "N55": [-0.91, -1.31, -1.14], "N80": [-1.35, 0.87, 1.15], "N79": [1.3, -0.88, 1.22], "N107": [-0.86, -1.26, 3.07], "N105": [0.8, 1.23, 3.14], "N63": [3.28, -0.41, -1.03], "N54": [1.64, -2.89, -1.03], "N103": [2.87, 1.65, 1.08], "Ti65": [-0.44, -3.32, -0.99], "N89": [0.39, 3.31, 1.07], "Ti78": [2.89, 1.66, -1.08]}}}, "other_minima_without_the_electronic_search": {"r²SCAN": [{"eV_higher": 0.03, "bonded_to": "four Ti"}, {"eV_higher": 0.06, "bonded_to": "three Ti and one N"}]}, "electrons": {"HSE06": {"oxide_edges_nearest_the_defect_in_the_clean_stack_eV": {"valence": -3.43, "conduction": 1.35}, "bader_charges": {"H283": -0.39, "Ti57": 1.81, "Ti87": 1.89, "Ti81": 1.89, "Ti58": 1.83}, "their_changes_from_the_clean_stack": {"Ti57": -0.04, "Ti87": -0.03, "Ti81": -0.04, "Ti58": -0.02}, "spin_on_the_near_atoms_muB": 0.0, "shift_of_the_oxide's_bands_eV_by_distance_from_that_interface": {"4 Å": 0.0, "7 Å": 0.0, "10 Å": 0.0, "13 Å": -0.01, "17 Å": -0.02}}, "LAK": {"oxide_edges_nearest_the_defect_in_the_clean_stack_eV": {"valence": -2.74, "conduction": 1.17}, "bader_charges": {"H283": -0.42, "Ti57": 1.84, "Ti87": 1.92, "Ti81": 1.92, "Ti58": 1.86}, "their_changes_from_the_clean_stack": {"Ti57": -0.03, "Ti87": -0.03, "Ti81": -0.04, "Ti58": -0.02}, "spin_on_the_near_atoms_muB": 0.0, "shift_of_the_oxide's_bands_eV_by_distance_from_that_interface": {"4 Å": 0.0, "7 Å": 0.0, "10 Å": 0.0, "13 Å": -0.01, "17 Å": -0.02}}, "r²SCAN": {"oxide_edges_nearest_the_defect_in_the_clean_stack_eV": {"valence": -2.63, "conduction": 1.09}, "bader_charges": {"H283": -0.39, "Ti57": 1.78, "Ti87": 1.85, "Ti81": 1.85, "Ti58": 1.8}, "their_changes_from_the_clean_stack": {"Ti57": -0.03, "Ti87": -0.03, "Ti81": -0.04, "Ti58": -0.02}, "spin_on_the_near_atoms_muB": 0.0, "shift_of_the_oxide's_bands_eV_by_distance_from_that_interface": {"4 Å": 0.0, "7 Å": 0.0, "10 Å": 0.0, "13 Å": -0.01, "17 Å": -0.01}}, "PBEsol": {"oxide_edges_nearest_the_defect_in_the_clean_stack_eV": {"valence": -2.3, "conduction": 0.96}, "bader_charges": {"H283": -0.34, "Ti57": 1.67, "Ti87": 1.74, "Ti81": 1.74, "Ti58": 1.69}, "their_changes_from_the_clean_stack": {"Ti57": -0.04, "Ti87": -0.03, "Ti81": -0.04, "Ti58": -0.02}, "spin_on_the_near_atoms_muB": 0.0, "shift_of_the_oxide's_bands_eV_by_distance_from_that_interface": {"4 Å": 0.0, "7 Å": 0.0, "10 Å": 0.0, "13 Å": -0.01, "17 Å": -0.01}}}, "run_times": ["survey of an interstitial's places with the learned potential PET-MAD (283 atoms): 53 s on 16 vCPUs (Intel Xeon).", "search of the defect's forms with the learned potential PET-MAD (283 atoms): 133 s on 16 vCPUs (Intel Xeon).", "relaxation with r²SCAN, 9 runs (282 to 283 atoms): 140 to 963 s each on 16 vCPUs (AMD EPYC, AMD EPYC 9755, Intel Xeon, Intel Xeon 6975P-C).", "single point with r²SCAN, 4 runs (282 to 283 atoms): 389 to 2,178 s each on 32 vCPUs (AMD EPYC, AMD EPYC 9755, Intel Xeon).", "relaxations with a learned potential, and not DFT (283 atoms): 13 s on one shared H100.", "single point with HSE06 (282 atoms): 228 s on one H200.", "run in the DFT code that needed a larger machine (283 atoms): 3,425 s on 60 vCPUs (Intel Xeon).", "single point with HSE06 (283 atoms): 284 s on one H100.", "single point with LAK, 2 runs (282 to 283 atoms): 669 to 2,143 s each on 32 vCPUs (AMD EPYC, Intel Xeon).", "single point with PBEsol, 2 runs (282 to 283 atoms): 450 to 1,694 s each on 32 vCPUs (AMD EPYC, AMD EPYC 9755)."]}